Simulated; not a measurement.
{"formula": "Sr3Co(CN)3", "space_group": "P6_3/m", "property": "barrier to an ion's migration", "of": {"ion": "Sr", "charge": 2, "mechanism": "interstitial", "path": "the easiest"}, "method": {"name": "r²SCAN in a supercell, on paths from nudged elastic bands in the learned potential PET-MAD", "program": "The DFT code, with UPET 0.3.1 and ASE 3.30 for the paths", "known_error": "For insulators' own interstitials we have compared only four barriers with measurements, and plain r²SCAN was 0.2 to 0.4 eV too low for F in three fluorites, and 0.06 for Ag in AgBr."}, "notes": ["The barrier is the least energy, above the lowest form of one isolated interstitial, at which the hops that were found join into an endless path. The energy to make the interstitial, its binding to other defects, and zero-point motion are left out.", "The supercell has 60 atoms and repeats every 10.2 Å, with the crystal's lattice held. The interstitial is made by adding Sr²⁺, against a uniform background charge, so no polaron goes with it.", "The potential's own figures, the hops' lengths and the size corrections come from structures that the learned potential PET-MAD relaxed and DFT didn't. The potential was trained on r²SCAN, and has no notion of charge.", "Each energy has its own size correction, for the strain between the defect and its periodic copies, which the potential finds in a cell of 240 atoms.", "The search follows a limited number of forms and hops, and can miss a lower path.", "Fixed settings of the search for hops, unless a run says otherwise: BFGS relaxes the defect's forms to 0.015 eV/Å or for 150 steps, whichever comes first. Each hop is first relaxed halfway along, in up to 5 of the roomiest ways past the atoms in between. Only hops that may bear on a barrier, and a few more, get a band, by one of those ways. Another way gets one only if its middle lies below that band's top, so a lower way can be missed. A band starts with 5 to 9 images between its ends, and has springs of 1 eV/Å² and the improved tangent. FIRE moves it to 0.3 eV/Å or for 25 steps, and then, with its top image climbing and looser limits for the others, to 0.04 eV/Å or for 80 steps. A band that passes a resting place is split there. A top image that hasn't settled is then moved on its own, by BFGS. A hop is given up if its ends relax to other places, if over 0.12 eV/Å is left on its top image, or if an atom jumps over 2.2 Å between images. In a larger cell BFGS relaxes each form and saddle to 0.01 eV/Å or for 110 steps, with a saddle kept from moving along its unstable mode, or along its band if none is found. It counts as lost there if its fastest atom's distance to one of its 4 nearest neighbours changes by over 0.3 Å. Any band still running 120 minutes into the search is stopped, and so is any relaxation at 180 minutes.", "Fixed settings of the denser bands in PET-MAD: up to 12 hops that still have no saddle, and may decide the easiest path or the barrier that was asked for, get such bands from two starts, and keep the lower. Those have 7 to 35 images between their ends, whatever number the run has set, and springs of 5 eV/Å². FIRE moves them whole for up to 250 steps, and only then do their top images climb, by BFGS. They are given up 220 minutes into the search, and in this potential the search's other two limits on time are 180 minutes longer than usual.", "Fixed settings of DFT's correction of a hop: it takes up to 10 quasi-Newton steps, which start from the potential's force constants and move no atom over 0.2 Å. They end once the next is predicted to change the energy by under 0.02 eV, or 0.06 after the last that is allowed, and that change is added. A saddle whose first forces reach 0.15 eV/Å (rms) is also tested by a step off it, if any step is left.", "The remaining notes are on the crystal's structure and ground state.", "The gap in r²SCAN is typically 20 to 30% too narrow, by our tests."], "values": {"barrier_eV": 0.88, "path_crosses_the_crystal": "along c", "hops_calculated_in_DFT": [{"between": "two like interstitial sites", "length_Å": 2.69, "direction": "along c", "saddle_above_the_lowest_form_eV": 0.88}], "neighbours_of_the_moving_ion": {"at_the_limiting_saddle": "3 N at 2.44 to 2.50 Å, 2 more N at 3.10 to 3.15 Å and 3 C at 3.26 to 3.54 Å", "nearest_other_atom_there": "Sr at 3.32 Å", "nearest_N_there_had_they_not_moved": "2.28 to 2.77 Å"}, "size_correction_in_the_barrier_eV": -0.1, "by_the_learned_potential_alone": {"barrier_eV": 0.87, "energies_along_the_limiting_hop_without_size_correction_eV": [0.0, 0.28, 0.74, 0.97, 0.81, 0.41, 0.16], "limiting_hop_bows_by_Å": 0.4}}, "structure": {"cell": {"a": 8.68, "c": 5.389}, "sites": [["Sr", "6h", 0.372, 0.0655, 0.25], ["Co", "2c", "1/3", "2/3", 0.25], ["C", "6h", 0.1492, 0.6957, 0.25], ["N", "6h", 0.0236, 0.7248, 0.25]], "relaxed_in": "r²SCAN", "starting_structure": "a calculated one from the Materials Project"}, "ground_state": {"method": "r²SCAN", "program": "dft", "energy_above_hull_meV_per_atom": 0, "magnetic_order": "none"}, "notes_on_the_results": {"notes": ["As the potential relaxes it, without DFT, the interstitial is at (0.00, 0.00, 0.00), with 6 N at 2.57 Å, 6 C at 3.58 Å and 6 Sr at 3.51 Å.", "On the potential's interstitial and saddle, r²SCAN found forces of 0.47 eV/Å (rms). Relaxing them in r²SCAN moved atoms by up to 0.17 Å. That took 2 steps for the interstitial and 2 steps for the saddle.", "No barrier is given for all three directions, since the search in the learned potential found no path in all three directions among the hops of up to 6.3 Å that it screened. Longer hops, and paths by way of any but the lowest few resting places, weren't tried.", "In the supercell the potential has 0.97 eV for the saddle that limits its own easiest path, and on the same structures, with no atom moved, a second potential, PET-OMat, has 0.82 eV."]}, "run_times": {"this_property": ["The learned potential PET-MAD, relaxations and nudged elastic bands for an interstitial's hops, then single points of the smaller cell in PET-OMat (61 atoms, at least 1 path, minima and saddles relaxed again with 241 atoms): 3.2 min on 16 vCPUs (AMD EPYC).", "The learned potential PET-MAD, finite-difference Hessian to precondition DFT's steps, 2 runs (61 atoms): 86 to 89 s each on 4 vCPUs (AMD EPYC).", "r²SCAN single point, 7 runs (61 atoms, 1 k-point, charged cell): 19 to 23 s each on 4 vCPUs (AMD EPYC), summing to 2.5 min.", "Together these used 73 vCPU-minutes."]}}